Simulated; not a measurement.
{"formula": "CaYAuIn", "space_group": "P4mm", "property": "optical response and colour of a metal", "method": {"name": "r²SCAN", "program": "dft", "known_error": "In our tests on 21 metals, its reflectance near 633 nm missed the measured one by 4 percentage points in the median, but by 19 to 28 in copper, TiN and AuAl₂, and in an earlier test by 38 in VN."}, "notes": ["The spectrum is that of independent particles, without local fields or spin–orbit coupling. The free electrons' damping isn't calculated, but taken as 0.1 eV. The transitions between bands are smeared by 0.1 eV, and their lifetimes, which would smooth peaks and dips, are left out.", "A reflectance is a flat surface's at normal incidence, and the colour is that of its mirror reflection in daylight. They and ε are means over polarisations. The film is free-standing and has that mean ε, and the sunlight is AM1.5G. The sphere is far smaller than the wavelength, and a value for a range is a mean over photon energy. The dip is the lowest clear local minimum from 390 to 750 nm, and its place is only rough.", "r²SCAN puts the filled d bands of Au too high, so any transitions from them begin too low, in a true metal by some tenths of an eV.", "The lowest plasmon is taken as the first energy at which ε₁ rises through zero with an ε₂ under 2, or under 5 if that zero is sharp. The strongest peak of energy loss can lie far higher. Over 8 eV ε₁ often grazes zero, so the plasmon can be many eV wide, and another zero could have counted. Its energy hasn't been tested against measurement."], "structure": {"cell": {"a": 3.61, "c": 7.818}, "sites": [["Ca", "1a", 0, 0, 0], ["Y", "1a", 0, 0, 0.4556], ["Au", "1b", 0.5, 0.5, 0.2475], ["In", "1b", 0.5, 0.5, 0.7233]], "relaxed_in": "r²SCAN", "starting_structure": "a calculated one from the Alexandria database"}, "values": {"unscreened_plasma_energy_of_free_electrons_eV": 4.53, "least_unscreened_plasma_energy_over_polarisations_eV": 3.97, "polarisation_of_plasmon_and_onset": "across c", "lowest_plasmon_eV": 11.68, "interband_onset_eV": null, "reflectance_percent": {"450 nm": 52, "550 nm": 49, "633 nm": 50, "650 nm": 50}, "permittivity_at_633_nm": {"ε1": -2.1, "ε2": 13}, "dip_in_reflectance": {"wavelength_nm": 520, "reflectance_percent": 49}, "interband_ε2": {"0.5 eV": 58, "0.75 eV": 52, "1 eV": 32, "1.25 eV": 18, "1.5 eV": 13, "2 eV": 13, "3 eV": 10, "5 eV": 4.5}, "plasmonic_quality_−ε1/ε2_at_633_nm": 0.15, "colour_CIELAB": {"L*": 76, "a*": 2, "b*": -2, "C*": 3}, "sunlight_absorbed_by_an_opaque_piece_percent": 39, "daylight_through_a_10_nm_film_percent": 33, "width_of_hyperbolic_range_eV": 0.0, "absorption_of_a_small_sphere_in_water_um2_per_um3": {"400 to 700 nm": 21, "700 to 1350 nm": 7.3}, "mean_interband_ε2_from_800_to_2500_nm": 34}, "ground_state": {"method": "r²SCAN", "program": "dft", "energy_above_hull_meV_per_atom": 29, "magnetic_order": "none"}, "notes_on_the_results": {"notes": ["The free electrons' plasma energy is 4.53 eV (4.8 across c and 4.0 along c). The plasmon is given for light polarised across c, where the crystal conducts best. That polarisation's ε₁ first rises through zero at 4.88 eV, but with an ε₂ of 4.1 that is too damped to count as a plasmon. With such a loss a zero counts only if its width is under a fifth of its energy, and this one's width is 1.92 eV. The lowest zero that is sharp, or has little loss, is the plasmon at 11.68 eV.", "Up to 8 eV, the mean ε₂ of the transitions between bands has a local peak of 5.4 at 5.4 eV. For light polarised across c, the ε₂ of the transitions between bands is already over 1 at 0.3 eV, the lowest energy that is looked at, so no onset is given. A clear window, in which it stays under 1 just above the plasmon, is looked for only where the plasmon lies under 5 eV.", "At 633 nm, depending on the polarisation, it reflects 52% across c and 47% along c, a contrast of 6 points by the unrounded values.", "Between 0.5 and 5 eV, a small sphere of it in water absorbs with its most prominent peak at 4.08 eV, where its cross-section for each volume is 91 μm² per μm³ and ε is −2.5 + 4.4i for the polarisation that absorbs most. The sphere's plasmon needs ε₁ near −3.5 and a small ε₂.", "From 5.30 eV to 5.88 eV, ε₁ is negative for one polarisation and positive for another, and that is the widest of several such stretches. But to count as hyperbolic it has to be larger in size than ε₂ in both, and no such range is 0.05 eV wide. Within that stretch it comes nearest at 5.64 eV, where ε is −0.93 + 5.0i across c and 0.25 + 5.4i along c."]}, "run_times": {"this_property": ["r²SCAN single point with independent-particle optics (4 atoms, 576 k-points, 68 bands, k·p interpolation between the k-points): 40 s on 4 vCPUs (AMD EPYC)."]}}